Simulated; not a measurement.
{"formula": "CoSn(SO4)2", "space_group": "P-1", "property": "relaxed structure and formation energy", "method": {"name": "r²SCAN+U (U = 2.3 eV on Co)", "program": "dft", "known_error": "On oxides and halides with a U in our tests, it missed measured formation enthalpies by 0.03 eV per atom and volumes by 1% on average. Its competing phases and elements may have used any of our builds. Put on one zero, their energies agreed within 0.13 meV per atom in nine of ten, but about one magnetic run in fifty ended in another state."}, "notes": ["The values with spin–orbit coupling rest on a further run, with no atom moved and the spins started along c. All the others leave it out.", "The hull is built from a list of measured and predicted phases of these elements, in the same method. Most of those were relaxed by a learned potential and then loosely by DFT, which in a few left the potential's cell as it was.", "The energies of the metals with a U, and of O₂, F₂ and Cl₂, each have a shift that is fitted to measured formation enthalpies.", "A label such as O1 counts that element's sites, in the structure's order.", "The crystal's structure is within 0.1 Å of space group C2/m.", "Through its 6 O, Co shares edges with 2 Sn, and corners with 6 S. Through its 6 O, Sn shares edges with 2 Co, and corners with 6 S. Through its 4 O, S shares corners with 3 Co and 3 Sn.", "Our list of phases has no other structure of this formula, so none was compared.", "Its gap is called direct or indirect in the zone of the magnetic cell, which is twice as large as the crystal's primitive cell and folds its bands.", "In our tests on oxides, the gap in r²SCAN with a U missed measured ones by 0.5 eV on average, and was about as often too wide as too narrow.", "r²SCAN+U can choose the wrong magnetic order, or give one to a crystal that really has none.", "With a U, an order of the d orbitals can distort a crystal far more than it really does."], "caution": "Some of these results are doubtful; see the notes after them.", "structure": {"cell": {"a": 4.807, "b": 4.83, "c": 7.403, "alpha": 87.06, "beta": 86.69, "gamma": 65.9}, "sites": [["Co", "1a", 0, 0, 0], ["Sn", "1b", 0, 0, 0.5], ["S", "2i", 0.3674, 0.3687, 0.7787], ["O", "2i", 0.237, 0.7078, 0.7876], ["O", "2i", 0.2472, 0.2459, 0.9327], ["O", "2i", 0.2934, 0.7509, 0.2123], ["O", "2i", 0.2984, 0.2942, 0.6001]], "relaxed_in": "r²SCAN+U (U = 2.3 eV on Co)", "before_relaxation": {"source": "a calculated one from the Alexandria database", "space_group": "C2/m", "cell": {"a": 8.267, "b": 5.279, "c": 7.487, "beta": 93.11}, "sites": [["Co", "2a", 0, 0, 0], ["Sn", "2c", 0, 0, 0.5], ["S", "4i", 0.361, 0, 0.2227], ["O", "4i", 0.2403, 0, 0.0718], ["O", "4i", 0.2916, 0, 0.4019], ["O", "8j", 0.0337, 0.2676, 0.788]]}}, "values": {"formation_energy_eV_per_atom": -1.531, "energy_above_hull_meV_per_atom": 49, "band_gap_eV": 3.55, "gap_is_direct": true, "least_direct_gap_eV": 3.55, "density_g_per_cm3": 3.92, "volume_Å3_per_atom": 13.05, "magnetic_order": "antiferromagnetic", "kind_of_order_is_decided_in_this_method": true, "net_moment_μB_per_formula_unit": 0.0, "formation_energy_with_spin_orbit_eV_per_atom": -1.528, "band_gap_with_spin_orbit_eV": 3.55, "dimensions_of_bonding": 3, "is_polar": false, "nearest_neighbours_Å": {"S–O": 1.46, "Co–O": 2.02, "Sn–O": 2.55}, "neighbours": {"Co": "6 O (2 at 2.02, 2 at 2.11 and 2 at 2.14 Å) [CoO₆ octahedron, angles 83 to 97°]", "Sn": "6 O at 2.55 Å", "S": "4 O (1 at 1.46, 1 at 1.48 and 2 at 1.50 Å)", "O1 and O3": "1 S at 1.50 Å, 1 Co at 2.11 to 2.14 Å (S–O–Co 130 to 131°) and 1 Sn at 2.55 Å", "O2": "1 S at 1.46 Å and 1 Co at 2.02 Å (S–O–Co 143°)", "O4": "1 S at 1.48 Å and 1 Sn at 2.55 Å (S–O–Sn 134°)"}, "shortest_distances_of_other_pairs_Å": {"Co–Sn": 3.7}, "lowest_mixture_of_other_formulas": [{"formula": "CoSO4", "space_group": "Cmcm", "share_of_atoms": 0.5, "formation_energy_eV_per_atom": -1.553, "structure_is_from": "the Materials Project"}, {"formula": "Sn(SO4)2", "space_group": "Pbca", "share_of_atoms": 0.306, "formation_energy_eV_per_atom": -1.557, "structure_is_from": "the Materials Project"}, {"formula": "SnO2", "space_group": "P4_2/mnm", "share_of_atoms": 0.167, "formation_energy_eV_per_atom": -1.968, "structure_is_from": "the Materials Project"}, {"formula": "S", "share_of_atoms": 0.028}], "energy_above_that_mixture_meV_per_atom": 49}, "notes_on_the_results": {"notes": ["A learned potential took the relaxation's first steps, and DFT finished it. Its relaxation looked for no distortion of lower symmetry, except any that an order of spins or orbitals brings. A separate calculation of its harmonic phonons, in the same method, gave an imaginary mode. That may mean that the crystal would distort at 0 K, but in a metal or a magnet it can also be only an error of that calculation. These values are for the structure as given.", "The crystal's relaxation began in space group C2/m with 12 atoms in the primitive cell, and didn't keep that symmetry.", "The formation energy is relative to Co's fitted energy, grey Sn, orthorhombic S₈ and O₂'s fitted energy.", "Occupations of the d shells' natural orbitals, out of 1 for each spin, with U = 2.3 eV on Co: Co, majority 1.00 × 3, 0.99 × 2 and minority 1.00, 0.99, 0.10, 0.08, 0.04.", "The electrons with a U may settle in several states, and this is the lowest that a search found in this cell. The orbitals with a U have less symmetry than the starting structure, and the atoms were free to follow."]}, "run_times": {"relaxation_and_ground_state": ["The learned potential PET-OMat, first guess at the structure, which DFT may not use (12 atoms): 9 s on 4 vCPUs (Intel Xeon).", "r²SCAN+U single point, 12 runs: from 9 s (12 atoms, 63 k-points, spin-polarised) to 30 s (12 atoms, 75 k-points, spin-polarised) on 4 vCPUs (AMD EPYC), summing to 3.4 min.", "r²SCAN+U single point, 7 runs (24 atoms, 40 k-points, spin-polarised, light settings): 10 to 14 s each on 16 vCPUs (AMD EPYC), summing to 83 s.", "r²SCAN+U search for the lowest filling of the orbitals, 3 runs (spin-polarised, light settings): from 17 s (24 atoms, 12 k-points) to 94 s (12 atoms, 18 k-points) on 4 vCPUs (AMD EPYC), summing to 2.9 min.", "r²SCAN+U relaxation, 5 runs (spin-polarised): from 9 s (12 atoms, 75 k-points, 3 steps) to 49 s (24 atoms, 128 k-points, 2 steps) on 16 vCPUs (AMD EPYC), summing to 2.3 min.", "r²SCAN+U single point with band energies, 3 runs (24 atoms, spin-polarised): from 12 s (24 k-points, bands at 14 k-points) to 54 s (128 k-points, bands at 146 k-points) on 16 vCPUs (AMD EPYC), summing to 97 s.", "r²SCAN+U+SOC single point with band energies (24 atoms, 24 k-points, bands at 14 k-points): 2.0 min on 16 vCPUs (AMD EPYC).", "Together these used 2.4 vCPU-hours."]}}